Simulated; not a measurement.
{"formula": "Ni20Zn3B6", "space_group": "Fm-3m", "property": "barrier to an atom's migration", "of": {"atom": "Ni", "mechanism": "vacancy", "path": "the easiest"}, "method": {"name": "r²SCAN in a supercell, on paths from nudged elastic bands in the learned potential PET-MAD", "program": "The DFT code, with UPET 0.3.1 and ASE 3.30 for the paths", "known_error": "For vacancies in eight pure metals in our tests, plain r²SCAN missed measured barriers by 0.12 eV on average."}, "notes": ["The barrier is the least energy, above the lowest form of one isolated vacancy, at which the hops that were found join into an endless path. The energy to make the vacancy, its binding to other defects, and zero-point motion are left out.", "The supercell has 116 atoms and repeats every 10.4 Å, with the crystal's lattice held. The vacancy is neutral, since the crystal is a metal.", "The potential's own figures come from structures that the learned potential PET-MAD relaxed and DFT didn't. The potential was trained on r²SCAN.", "The limiting hop is that of DFT's path, and needn't be the one that sets the potential's own barrier.", "An element's sites are numbered in the order in which the structure lists them.", "The search follows a limited number of forms and hops, and can miss a lower path.", "Fixed settings of the search for hops, unless a run says otherwise: BFGS relaxes the defect's forms to 0.015 eV/Å or for 150 steps, whichever comes first. Each hop is first relaxed halfway along, in up to 5 of the roomiest ways past the atoms in between. Only hops that may bear on a barrier, and a few more, get a band, by one of those ways. Another way gets one only if its middle lies below that band's top, so a lower way can be missed. A band starts with 5 to 9 images between its ends, and has springs of 1 eV/Å² and the improved tangent. FIRE moves it to 0.3 eV/Å or for 25 steps, and then, with its top image climbing and looser limits for the others, to 0.04 eV/Å or for 80 steps. A band that passes a resting place is split there. A top image that hasn't settled is then moved on its own, by BFGS. A hop is given up if its ends relax to other places, if over 0.12 eV/Å is left on its top image, or if an atom jumps over 2.2 Å between images. In a larger cell BFGS relaxes each form and saddle to 0.01 eV/Å or for 110 steps, with a saddle kept from moving along its unstable mode, or along its band if none is found. It counts as lost there if its fastest atom's distance to one of its 4 nearest neighbours changes by over 0.3 Å. Any band still running 120 minutes into the search is stopped, and so is any relaxation at 180 minutes.", "Fixed settings of the denser bands in PET-MAD: up to 12 hops that still have no saddle, and may decide the easiest path or the barrier that was asked for, get such bands from two starts, and keep the lower. Those have 7 to 35 images between their ends, whatever number the run has set, and springs of 5 eV/Å². FIRE moves them whole for up to 250 steps, and only then do their top images climb, by BFGS. They are given up 220 minutes into the search, and in this potential the search's other two limits on time are 180 minutes longer than usual.", "Fixed settings of DFT's correction of a hop: it takes up to 10 quasi-Newton steps, which start from the potential's force constants and move no atom over 0.2 Å. They end once the next is predicted to change the energy by under 0.02 eV, or 0.06 after the last that is allowed, and that change is added. A saddle whose first forces reach 0.15 eV/Å (rms) is also tested by a step off it, if any step is left."], "caution": "Some of these results are doubtful; see the notes after them.", "values": {"barrier_eV": 1.1, "path_crosses_the_crystal": "in all three directions", "hops_calculated_in_DFT": [{"between": "Ni2 and Ni2", "length_Å": 2.38, "direction": "along ⟨110⟩", "saddle_above_the_lowest_form_eV": 1.0}, {"between": "Ni2 and Ni2", "length_Å": 2.48, "direction": "along ⟨110⟩", "saddle_above_the_lowest_form_eV": 1.1}], "energy_above_the_lowest_form_eV": {"Ni2": 0.0, "Ni1": 0.22}, "neighbours_of_the_moving_atom": {"at_the_limiting_saddle": "1 B at 1.94 Å, 2 Ni at 2.31 Å and 2 Zn at 2.36 to 2.45 Å", "nearest_other_atom_there": "B at 2.71 Å", "nearest_B_there_had_they_not_moved": "1.82 Å", "nearest_B_when_it_is_on_its_lattice_site": "2 at 2.07 Å"}, "by_the_learned_potential_alone": {"barrier_without_size_correction_eV": 0.92, "energies_along_the_limiting_hop_without_size_correction_eV": [0.0, 0.21, 0.66, 0.9, 0.64, 0.2, 0.0], "limiting_hop_bows_by_Å": 0.3}}, "structure": {"cell": {"a": 10.392}, "sites": [["Ni", "32f", 0.383, 0.383, 0.383], ["Ni", "48h", 0, 0.169, 0.169], ["Zn", "4a", 0, 0, 0], ["Zn", "8c", 0.25, 0.25, 0.25], ["B", "24e", 0.275, 0, 0]], "relaxed_in": "r²SCAN", "starting_structure": "a calculated one from the Materials Project"}, "ground_state": {"method": "r²SCAN", "program": "dft", "energy_above_hull_meV_per_atom": 0, "magnetic_order": "none"}, "notes_on_the_results": {"notes": ["As the potential relaxes it in this supercell, without DFT, the vacancy is lowest at Ni2. It is 0.06 eV higher at Ni1.", "For the other form, DFT's energy is that of a structure which the potential relaxed and DFT didn't, since DFT's forces on it were already small. Only hops between Ni's own sites were tried, though in an alloy a path through another element's may be lower.", "The barrier isn't corrected for the strain between the defect and its periodic copies, which is often worth 0.1 eV. The potential's correction, from a cell of 232 atoms (14.7 Å), wasn't applied, since not every form and saddle could be followed into that cell.", "On the potential's vacancy and saddle, r²SCAN found forces of 0.07 eV/Å (rms). Relaxing them in r²SCAN moved atoms by up to 0.05 Å. That took 1 step for the vacancy and 1 step for the saddle.", "Of 6 candidate hops, the potential has a finished band for 3. With no correction for the cell's size, it has the limiting hop's top at 0.90 eV. The lowest hop that this calculation left to the potential is one from Ni1 to Ni1, of 2.43 Å along ⟨100⟩, with its top at 0.83 eV. Those with no finished band include one from Ni2 to Ni1, of 2.59 Å, whose roughly relaxed middle lies at 1.81 eV.", "In the supercell the potential has 0.92 eV for the saddle that limits its own easiest path, and on the same structures, with no atom moved, a second potential, PET-OMat, has 0.95 eV."]}, "run_times": {"this_property": ["The learned potential PET-MAD, relaxations and nudged elastic bands for a vacancy's hops, then single points of the smaller cell in PET-OMat (115 atoms, at least 3 paths, minima and saddles relaxed again with 231 atoms): 19 min on 16 vCPUs (AMD EPYC).", "The learned potential PET-MAD, finite-difference Hessian to precondition DFT's steps, 4 runs (115 atoms): 3.2 to 3.7 min each on 4 vCPUs (AMD EPYC), summing to 13 min.", "r²SCAN single point, 7 runs (115 atoms, 54 k-points): 79 s to 7.0 min each on 16 vCPUs, summing to 28 min.", "Together these used 13 vCPU-hours."]}}